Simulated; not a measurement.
{"formula": "La2PtCu", "space_group": "Pmc2_1", "property": "orbital make-up of the electronic states", "method": {"name": "r²SCAN, with Löwdin's projections of the states", "program": "our DFT code", "known_error": "In our tests on 61 crystals, our DFT code and VASP agreed within 0.05 eV on a centre and 1 point on a share nine times in ten, but another choice of orbitals often changes a share by 10 to 60% of itself, and typically moves a centre by 0.1 eV, or by 0.3 for an early metal's d and 0.7 for a metal's p."}, "notes": ["Our DFT code projects the states on free atoms' orbitals, made orthogonal by Löwdin's method, and our own script averages over energy, so counts and shares are approximate.", "A shell's centre is the mean energy of the middle 80% of its filled states, over all its element's atoms, and its marks are the means around their 10% and 90% points. Its count includes its share of the bonds, so a formally empty shell has one too.", "Energies are from the Fermi level, and states are counted down to −12 eV, or −17 for La 5d. A shell may have gaps between its marks, so its centre is a mean and needn't be a level. Weight in a distant band can pull a mark far out, and the centre too.", "Densities of states are of both spins, and are converged to about 5%, except beside narrow peaks and in dips. Those at the Fermi level are averaged over about 0.1 eV, so beside a steep edge they take in its tail.", "The rest of the states lies in shells that aren't named, such as most elements' outer s, or in no orbital, as between the atoms. Most metals' empty p shells aren't projected on, so their neighbours' counts and shares take in part of that weight.", "The d shell of La is wide enough to take in part of the neighbours' states, so its weight in the filled states and at the Fermi level can be too high.", "The f shell of La is empty in the free atom, so its count is mixed in from other states, and its weight in the filled states and at the Fermi level depends much on the projection.", "These states are calculated without spin–orbit coupling, which would split Pt 5d."], "values": {"filled_shells": {"La 5d": {"electrons_per_atom": 2.2, "centre_eV": -2.14, "lower_mark_eV": -4.5, "upper_mark_eV": -0.2}, "La 4f": {"electrons_per_atom": 0.2, "centre_eV": -2.15, "lower_mark_eV": -4.0, "upper_mark_eV": -0.2}, "Pt 5d": {"electrons_per_atom": 8.9, "centre_eV": -3.48, "lower_mark_eV": -4.3, "upper_mark_eV": -2.5}, "Cu 3d": {"electrons_per_atom": 9.7, "centre_eV": -3.15, "lower_mark_eV": -3.9, "upper_mark_eV": -2.6}}, "states_at_the_fermi_level_per_eV_per_atom": 0.87, "mean_states_per_eV_per_atom_in_ranges_from_the_fermi_level": {"−1.5 to 0 eV": 0.5, "−0.3 to 0 eV": 0.78, "0 to 0.3 eV": 0.83, "0 to 1.5 eV": 1.17}, "shares_at_the_fermi_level_percent": {"La 5d": 69, "La 4f": 6, "Pt 5d": 4, "Cu 3d": 2, "the rest": 19}, "states_at_the_fermi_level_per_eV_per_atom_of_its_element": {"La 5d": 1.2, "La 4f": 0.11, "Pt 5d": 0.14, "Cu 3d": 0.067}}, "structure": {"cell": {"a": 4.594, "b": 5.777, "c": 7.576}, "sites": [["La", "2a", 0, 0.1222, 0], ["La", "2b", 0.5, 0.3875, 0.3701], ["Pt", "2a", 0, 0.3783, 0.6459], ["Cu", "2b", 0.5, 0.1188, 0.7216]], "relaxed_in": "r²SCAN", "starting_structure": "a calculated one from the Open Quantum Materials Database"}, "ground_state": {"method": "r²SCAN", "program": "our DFT code", "energy_above_hull_meV_per_atom": 13, "magnetic_order": "none"}, "notes_on_the_results": {"notes": ["Within 1.5 eV of the Fermi level the density of states, per eV and atom and averaged over about 0.1 eV, is highest (1.67) at +1.10 eV. Within 1.5 eV of the Fermi level it is lowest (0.043) at −1.45 eV."]}, "run_times": {"this_property": ["Our DFT code, r²SCAN single point with density of states (8 atoms, 240 k-points, 1,512-point k-mesh for the density of states): 56 s on 16 vCPUs (AMD EPYC)."]}}